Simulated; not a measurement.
{"formula": "TiNi12Ge3", "space_group": "P4/mmm", "property": "electric field gradients and quadrupole couplings", "method": {"name": "r²SCAN", "program": "our DFT code", "known_error": "In our tests on 74 crystals, 83 quadrupole couplings of various elements lay typically 10% from the measured ones, and within 25% four times in five, though small ones can be far off."}, "notes": ["The gradients are for atoms at rest. Vzz is the tensor's principal value of largest size. A coupling is the size of eQVzz/h, for the isotope's tabulated quadrupole moment Q (Stone, IAEA, INDC(NDS)-0833, 2021). A site's number counts its element's sites in the structure's order."], "caution": "Some of these results are doubtful; see the notes after them.", "structure": {"cell": {"a": 3.547, "c": 14.132}, "sites": [["Ti", "1a", 0, 0, 0], ["Ni", "1c", 0.5, 0.5, 0], ["Ni", "1d", 0.5, 0.5, 0.5], ["Ni", "2h", 0.5, 0.5, 0.2517], ["Ni", "4i", 0, 0.5, 0.1266], ["Ni", "4i", 0, 0.5, 0.3754], ["Ge", "1b", 0, 0, 0.5], ["Ge", "2g", 0, 0, 0.2512]], "relaxed_in": "r²SCAN", "starting_structure": "a calculated one from the Alexandria database"}, "values": {"sites": {"Ti": {"Vzz_1e21_V_per_m2": 1.04, "asymmetry": 0.0, "Vzz_axis": "along c", "isotope": "49Ti", "quadrupole_coupling_size_MHz": 6.24, "highest_NQR_line_MHz": 1.34}, "Ni1": {"Vzz_1e21_V_per_m2": -4.11, "asymmetry": 0.0, "isotope": "61Ni", "quadrupole_coupling_size_MHz": 16.1, "highest_NQR_line_MHz": 8.05}, "Ni2": {"Vzz_1e21_V_per_m2": -5.1, "asymmetry": 0.0, "isotope": "61Ni", "quadrupole_coupling_size_MHz": 20.0, "highest_NQR_line_MHz": 9.98}, "Ni3": {"Vzz_1e21_V_per_m2": -4.88, "asymmetry": 0.0, "isotope": "61Ni", "quadrupole_coupling_size_MHz": 19.1, "highest_NQR_line_MHz": 9.55}, "Ni4": {"Vzz_1e21_V_per_m2": -4.25, "asymmetry": 0.16, "isotope": "61Ni", "quadrupole_coupling_size_MHz": 16.7, "highest_NQR_line_MHz": 8.37}, "Ni5": {"Vzz_1e21_V_per_m2": -5.17, "asymmetry": 0.01, "isotope": "61Ni", "quadrupole_coupling_size_MHz": 20.3, "highest_NQR_line_MHz": 10.1}, "Ge1": {"Vzz_1e21_V_per_m2": 0.18, "asymmetry": 0.0, "isotope": "73Ge", "quadrupole_coupling_size_MHz": 0.851, "highest_NQR_line_MHz": 0.142}, "Ge2": {"Vzz_1e21_V_per_m2": 0.32, "asymmetry": 0.0, "isotope": "73Ge", "quadrupole_coupling_size_MHz": 1.52, "highest_NQR_line_MHz": 0.253}}}, "ground_state": {"method": "r²SCAN", "program": "our DFT code", "energy_above_hull_meV_per_atom": 2, "magnetic_order": "none"}, "notes_on_the_results": {"notes": ["The gradient at Ni1, Ni2, Ni3, Ni4 and Ni5 is less sure than the known error says. In our repeats of gradients over 0.3 × 10²¹ V/m² that passed our other checks, our DFT code's and VASP's sizes differed by over a quarter at 17 of 48 sites of Ni and 12 of 44 of Ir, against 4% of all others.", "At Ni1, Ni2, Ni3, Ni4, Ni5, Ge1 and Ge2, a coarser mesh of k-points may change the gradient by up to a quarter, or by 0.04 × 10²¹ V/m² where it is small."]}, "run_times": {"this_property": ["Our DFT code, r²SCAN single point with electric field gradients (16 atoms, 1,014 k-points): 29 s on 16 vCPUs (AMD EPYC).", "Our DFT code, r²SCAN single point with electric field gradients (16 atoms, 484 k-points): 85 s on 4 vCPUs (Intel Xeon).", "Together these used 13 vCPU-minutes."]}}